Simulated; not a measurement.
{"formula": "YCu3Ni4O12", "space_group": "Im-3", "property": "magnetic ordering temperature, exchange couplings and magnons", "method": {"name": "r²SCAN linear response, with a classical Monte Carlo", "program": "The DFT code and UppASD 6.0.2"}, "notes": ["The spins are turned slightly, with all the electrons free to relax, and the energy is mapped on E = −Σ J e·e over pairs of unit vectors, so a positive J favours parallel spins.", "The response leaves out the U with which the crystal was relaxed.", "The Curie–Weiss temperature is much rougher than an ordering temperature, and can have the wrong sign where couplings compete.", "A coupling's neighbours are the number of such pairs that an atom of its first site has, on average.", "The remaining notes are on the crystal's structure and ground state.", "r²SCAN+U can choose the wrong magnetic order, or give one to a crystal that really has none."], "caution": "Some of these results are doubtful; see the notes after them.", "structure": {"cell": {"a": 7.186}, "sites": [["Y", "2a", 0, 0, 0], ["Cu", "6b", 0, 0.5, 0.5], ["Ni", "8c", 0.25, 0.25, 0.25], ["O", "24g", 0, 0.171, 0.3058]], "relaxed_in": "r²SCAN+U (U = 3 eV on Cu and 2.4 eV on Ni)", "starting_structure": "a calculated one from the Materials Project"}, "values": {"curie_temperature_K": 405, "mean_field_temperature_K": 622, "curie_weiss_temperature_K": 622, "model_keeps_the_order": true, "magnon_bandwidth_meV": 698, "spin_wave_stiffness_meV_Å2": 377, "exchange_stiffness_pJ_per_m": 3.3, "mean_spins_with_what_they_induce_μB": {"Ni": 1.0}, "chief_couplings": [{"pair": "Ni–Ni", "distance_Å": 3.59, "neighbours": 6, "J_meV": 28.7}, {"pair": "Ni–Ni", "distance_Å": 5.08, "neighbours": 6, "J_meV": 1.0}, {"pair": "Ni–Ni", "distance_Å": 5.08, "neighbours": 6, "J_meV": 0.0}, {"pair": "Ni–Ni", "distance_Å": 7.19, "neighbours": 6, "J_meV": -2.0}]}, "ground_state": {"method": "r²SCAN+U", "program": "dft", "energy_above_hull_meV_per_atom": 38, "magnetic_order": "ferromagnetic"}, "notes_on_the_results": {"notes": ["An oxide or a halide without a gap is often a false metal, whose couplings can be far from the real crystal's.", "In this calculation it is a metal.", "All of one atom's couplings add up to: Ni +161 meV. The model fades them out between 12 and 24 Å, and each sum is of the faded ones, though the chief couplings are given whole.", "In the model this order is stable against every small turn, so no spiral, canting or other order lies lower.", "Moments this small change their size as they turn, which the model leaves out, so the temperatures may be wrong by a factor of two or more.", "The magnons are from linear spin-wave theory without anisotropy. The higher magnons would be broadened by the electrons' spin flips. The model holds these small moments at a fixed size, so its magnons may be far off.", "The response is on a k-mesh of 512 points, with a smearing of 0.1 eV.", "A metal's distant couplings converge slowly. In our test on 142 metals of up to 16 atoms, by the force theorem, a k-mesh 1.5 times as fine, with the couplings faded out by 36 Å, changed the mean-field temperature by a median 1%. It changed those stiffnesses and magnon speeds that we would give as values by a median 3%, and one in ten by over 14%, and it reversed the order's stability against small turns in 9 of the metals.", "The remaining notes are on the crystal's structure and ground state.", "The Ni ions lie on a symmetry axis and, by a rough count from the net moment, may have their d level partly filled, and no run started from a Jahn–Teller distortion that alternates from ion to ion. So r²SCAN+U could have missed a gap that needs such a distortion, or an order of the orbitals or charges.", "The crystal comes out as a metal with its U, which suits insulators: a U favours moments, and an order of charges or orbitals that would open a gap can be missed."]}, "run_times": {"this_property": ["r²SCAN single point (20 atoms, 5×5×5 k-mesh, spin-polarised, light settings): 22 s on 4 vCPUs (AMD EPYC).", "r²SCAN single point with exchange couplings (20 atoms, 8×8×8 k-mesh, spin-polarised): 6.3 min on 8 vCPUs (Intel Xeon).", "UppASD, classical Heisenberg Monte Carlo temperature scan with the model's ground state and spin waves (4 spins and 2,472 couplings per cell, supercells of some thousands of spins): 6.2 min on 2 vCPUs (AMD EPYC).", "Together these used 65 vCPU-minutes."]}}